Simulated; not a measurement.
{"formula": "La2YSn7", "space_group": "Cmmm", "property": "relaxed structure and formation energy", "method": {"name": "r²SCAN", "program": "dft", "known_error": "On alloys and other crystals with few anions or none in our tests, it missed measured formation enthalpies by 0.05 eV per atom and volumes by 1.5% on average. Its competing phases and elements may have used any of our builds. Put on one zero, their energies agreed within 0.13 meV per atom in nine of ten, but about one magnetic run in fifty ended in another state."}, "notes": ["A learned potential took the relaxation's first steps, and DFT finished it. No distortion of lower symmetry was looked for, except any that an order of spins or orbitals brings, so the crystal may be unstable against one.", "The values with spin–orbit coupling rest on a further run, with no atom moved. All the others leave it out.", "The hull is built from a list of measured and predicted phases of these elements, in the same method. Most of those were relaxed by a learned potential and then loosely by DFT, which in a few left the potential's cell as it was.", "In our tests the cohesive energies of 22 transition metals missed by 0.4 eV per atom on average, and a compound carries its elements' errors in proportion.", "The states at the Fermi level are averaged over about 0.1 eV.", "A label such as Sn1 counts that element's sites, in the structure's order.", "The formation energy is relative to double hcp La, hcp Y (ferromagnetic in r²SCAN, unlike the real metal; the moments lower that metal by about 40 meV per Y atom) and grey Sn.", "Our list of phases has no other structure of this formula, so none was compared.", "r²SCAN puts grey tin, the reference for Sn, about 0.1 eV per atom too far below white tin, the metal (against the real difference in Mehl et al., arXiv:2010.07168). So a metal's formation energy can be about 0.1 eV too high for each Sn atom, as our fit to measured intermetallics also finds, with a wide scatter. That changes its energy above the hull only where elemental Sn is a competing phase."], "values": {"formation_energy_eV_per_atom": -0.629, "energy_above_hull_meV_per_atom": 12, "cohesive_energy_eV_per_atom": 4.11, "band_gap_eV": 0.0, "states_at_fermi_level_per_eV_per_atom": 0.39, "unenhanced_sommerfeld_coefficient_mJ_per_K2_per_mol_of_atoms": 0.91, "density_g_per_cm3": 7.04, "volume_Å3_per_atom": 28.26, "magnetic_order": "none", "formation_energy_with_spin_orbit_eV_per_atom": -0.631, "band_gap_with_spin_orbit_eV": 0.0, "states_at_fermi_level_with_spin_orbit_per_eV_per_atom": 0.37, "dimensions_of_bonding": 3, "is_polar": false, "nearest_neighbours_Å": {"Sn–Sn": 2.91, "Y–Sn": 3.16, "La–Sn": 3.31}, "neighbours": {"La": "10 Sn (4 at 3.31, 4 at 3.44 and 2 at 3.63 Å)", "Y": "12 Sn (4 at 3.16, 4 at 3.38 and 4 at 3.39 Å) [cuboctahedron]", "Sn1": "4 Y at 3.16 Å and 8 Sn (4 at 3.36 and 4 at 3.41 Å) [cuboctahedron]", "Sn2": "6 Sn (4 at 3.16 and 2 at 3.36 Å), 2 Y at 3.38 Å and 2 La at 3.44 Å", "Sn3": "6 Sn (4 at 3.16 and 2 at 3.41 Å), 2 Y at 3.39 Å and 2 La at 3.44 Å", "Sn4": "2 Sn at 2.91 Å (100° apart) and 6 La (4 at 3.31 and 2 at 3.63 Å)"}, "lowest_mixture_of_other_formulas": [{"formula": "La2Sn5", "space_group": "Cmmm", "share_of_atoms": 0.7, "formation_energy_eV_per_atom": -0.641, "structure_is_from": "the Materials Project"}, {"formula": "YSn2", "space_group": "Cmcm", "share_of_atoms": 0.3, "formation_energy_eV_per_atom": -0.639, "structure_is_from": "the Materials Project"}], "energy_above_that_mixture_meV_per_atom": 12}, "structure": {"cell": {"a": 4.443, "b": 28.253, "c": 4.503}, "sites": [["La", "4i", 0, 0.1824, 0], ["Y", "2c", 0.5, 0, 0.5], ["Sn", "2a", 0, 0, 0], ["Sn", "4i", 0, 0.4105, 0], ["Sn", "4j", 0, 0.0905, 0.5], ["Sn", "4j", 0, 0.2831, 0.5]], "relaxed_in": "r²SCAN", "before_relaxation": {"source": "a calculated one from the Open Quantum Materials Database", "space_group": "Cmmm", "cell": {"a": 4.47, "b": 27.423, "c": 4.563}, "sites": [["La", "4i", 0, 0.1854, 0], ["Y", "2c", 0.5, 0, 0.5], ["Sn", "2a", 0, 0, 0], ["Sn", "4i", 0, 0.4084, 0], ["Sn", "4j", 0, 0.0926, 0.5], ["Sn", "4j", 0, 0.286, 0.5]]}}, "notes_on_the_results": {"notes": ["No lower state came from starting with parallel spins."]}, "run_times": {"relaxation_and_ground_state": ["The learned potential PET-MAD, first guess at the structure, which DFT may not use (10 atoms): 11 s on 4 vCPUs (AMD EPYC).", "r²SCAN single point, 4 runs (10 atoms): from 8 s (120 k-points, light settings) to 21 s (120 k-points, spin-polarised, light settings) on 4 vCPUs (AMD EPYC), summing to 67 s.", "r²SCAN single point (10 atoms, 432 k-points): 10 s on 16 vCPUs (AMD EPYC).", "r²SCAN relaxation, 2 runs (10 atoms): 15 s (160 k-points, 5 steps) and 22 s (432 k-points, 4 steps) on 16 vCPUs (AMD EPYC).", "r²SCAN single point with band energies (10 atoms, 243 k-points, bands at 166 k-points): 11 s on 16 vCPUs (AMD EPYC).", "r²SCAN single point with density of states (10 atoms, 100 k-points, 800-point k-mesh for the density of states): 15 s on 16 vCPUs (AMD EPYC).", "r²SCAN+SOC single point with density of states (10 atoms, 100 k-points, 800-point k-mesh for the density of states): 41 s on 16 vCPUs (AMD EPYC).", "Together these used 36 vCPU-minutes."]}}